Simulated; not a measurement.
{"formula": "Cr5MnRh6", "space_group": "Cmmm", "property": "altermagnetism and spin splitting", "method": {"name": "r²SCAN", "program": "dft", "known_error": "Its classing of a given order agreed with a second analysis for all 137 antiferromagnets in our tests, so it is as sure as the calculated order and structure."}, "notes": ["The remaining notes are on the crystal's structure and ground state.", "r²SCAN can give a metal moments that are too large, or that the real one lacks, and can choose the wrong order.", "r²SCAN's large moments on Cr made several metals' volumes over 5% too large in our tests."], "structure": {"cell": {"a": 3.858, "b": 11.594, "c": 7.306}, "sites": [["Cr", "2a", 0, 0, 0], ["Cr", "4i", 0, 0.3323, 0], ["Cr", "4j", 0, 0.333, 0.5], ["Mn", "2d", 0, 0, 0.5], ["Rh", "4l", 0, 0.5, 0.2488], ["Rh", "8n", 0, 0.1664, 0.2496]], "relaxed_in": "r²SCAN", "starting_structure": "a calculated one from the Alexandria database"}, "values": {"is_altermagnet": false, "largest_spin_moment_within_a_sphere_μB": 3.7}, "ground_state": {"method": "r²SCAN", "program": "dft", "energy_above_hull_meV_per_atom": 0, "magnetic_order": "antiferromagnetic"}, "notes_on_the_results": {"notes": ["In the calculated order, spins are opposed in all of the Cr2–Cr2 pairs at 2.71 Å and in all of the Cr3–Cr3 pairs at 2.72 Å. An element's sites are numbered as they come in the structure. The real crystal's pattern can be another.", "It isn't an altermagnet, since a translation takes one spin's atoms to the other's, which makes the two spins' bands the same at every k-point. None of the orders that were searched is one."]}}